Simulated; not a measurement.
{"property": "capture of carriers at a defect's level", "host": "β-Si₃N₄", "formula": "Si3N4", "space_group": "P6_3/m", "defect": "Ge on a site of N", "symbol": "Ge_N", "level": "(+3/+2)", "lies_on": "site 2 of N's 2 kinds (3 Si at a mean 1.74 Å in the crystal)", "method": "Every value is calculated by DFT, and not measured, in our plane-wave PAW DFT code. Each is under its method's name: the screened hybrid HSE06; DD-r²SCAN, which is r²SCAN with a share of 1/ε∞ = 0.248 of unscreened exact exchange; the middle-range hybrid HISS; or plain r²SCAN, whose gap is too narrow. The cell has 168 sites, on r²SCAN's lattice, with one mean-value k-point and smooth cutoffs centred on 480 eV (HSE06 and HISS) and 510 eV (DD-r²SCAN and r²SCAN). Each charge's start came from a search of many sites, shapes and spins in r²SCAN and HSE06. HSE06 relaxed those starts. To find two states that a downhill path joins, one charge's structure is then given the other charge and relaxed. Each method relaxed both states at those spins, and followed each along the line through the minima, with closed shells kept unpolarised. Lower electronic states were searched for at both minima's structures, and not at the other points. The points take a looser SCF tolerance than the default, which moved a test's energy by under 0.2 meV. Where the carrier leaves its orbital on the defect, the difference of the two curves is extended as a straight line. Levels have Kumagai and Oba's correction (Phys. Rev. B 89, 195205), and count from that method's own band edges. The ions beyond the cell are added, as a second vibration that a point charge displaces, to the relaxation energies, Huang–Rhys factors, light, barriers and cross-sections. Cross-sections follow Alkauskas, Yan and Van de Walle (Phys. Rev. B 90, 075202), on each method's anharmonic curves. All take HSE06's electron–phonon coupling with the bands within 26 meV of the edge, uncorrected for the cell's charge, and a point charge's Sommerfeld factor at HSE06's harmonic mean mass. That analysis is by our own code. There is no spin–orbit coupling, dispersion term, vibrational entropy or narrowing of the gap by vibrations.", "lab_check": {"result": "This kind missed most of the marks that were set before it was compared with measurements. Only its levels passed. The figures are HSE06's, mostly for Si, Ge and GaN, and no gate oxide or silicon nitride was checked.", "levels": "Passed in HSE06 and DD-r²SCAN, and missed in the other two. 55 of 57 were found, and missed by 0.13 eV on average (10% of the gap), and by up to 0.67. DD-r²SCAN's missed by 0.13, HISS's by 0.18 and r²SCAN's by 0.28. Differences within a host missed by 0.14 eV, which is 90% of their mean size, though those over 0.2 eV had the right sign in 93% of pairs. The only three in oxides (Ga₂O₃ and ZnO) were all about 0.4 eV too shallow (34 to 71% of their depth). HSE06's gaps of GaN and AlN are 8% too narrow, and the other hybrids' 5 to 16% too wide. Oxides' gaps may be further off.", "relaxation_energies": "Missed. 20 were too large by 0.17 eV on average (53% of the measured mean), as an offset and not a factor, and the other hybrids' were larger still. In GaN about 0.07 eV of that comes from how the measured ones are defined. Changes within a host were good to 28%, and those over 0.1 eV had the right sign in 96% of pairs. Ten phonon energies were 37% too low, largely as they leave out the ions beyond the cell.", "light": "Missed. All 16 energies were too low, by 0.45 eV on average (17%; DD-r²SCAN's missed by 12% and HISS's by 11%) and by up to 1.3 in ZnO, though changes over 0.2 eV within a host all had the right sign. Ten widths in GaN were within 11% on average, but their order was unreliable.", "cross_sections": "Missed badly. 30 of 44 got a value. The 16 that release under three times their relaxation energy were off by a median factor of 10, and by up to 10⁵. The other 14 were off by a median factor of about 6,000, and by up to 10¹⁰ or more, nearly all too low, as were all 7 at attractive centres.", "barriers": "Missed. The cross-sections' own had a value for only 11, which missed by 0.02 eV on average, or as much as their size. Of the 16 classical barriers on the curves, 8 were under 0.1 eV, and the rest were 0.12 to 2.3 eV. So a high barrier or a small cross-section here doesn't show that the real capture is slow."}, "known_error": "A random sample, of 69 levels of 25 defects, was repeated in HSE06 in a cell about twice as large, at one k-point. In gaps over 2 eV the levels moved by 0.3% of the gap on average, the relaxation energies by 1.5% of their mean and the barriers by 5% of theirs. In narrower gaps those were 1.3%, 7% and 27%, the last mostly in a few cases. Cross-sections typically moved under twofold, but at worst by over 10⁵ (in Ge). By the later, fuller set of those repeats, about one in nine distances between the minima, and one in seven Huang–Rhys factors, moved by 10% or more. Searching 26 crossings in all coordinates changed their barriers by about 20% of their mean, and lowered 5 by over 0.1 eV. In a small cell, VASP's HSE06 repeated 172 sums of the two relaxation energies to 0.3% of their mean in the wider gaps, and to 0.5% in the narrower. In one more it ended in another electronic state, and was 55% higher. A barrier that rests on an extended curve is rough. Searching 47 defects again, with three times the random moves, found a state that was over 0.1 eV lower at 5 of their 154 stable charges (3%), all in oxides.", "definitions": "Q is the mass-weighted distance along the straight line from the higher charge's minimum (x = 0) to the lower's (x = 1). A charge's relaxation energy is its energy at the other's structure above its own minimum. Its phonon energy is from the cell's curvature along Q about that minimum, and its Huang–Rhys factor counts the phonons in its relaxation. A barrier on the curves is the least classical energy at which the two states meet, with the carrier at its band's edge. Tunnelling or a crossing off the line can make a real activation energy far lower, and a repulsive centre's field adds to it. Marcus's is (released − λ)²/4λ, for the mean relaxation energy λ, where the two are within twofold. A capture is inverted if it releases more than the final charge's relaxation energy. Light's energies are vertical ones, between the level and that band's edge. They're given where they lie in the gap and both charges keep the carrier on the defect, and don't show that it glows. A width is at half height, for a Gaussian. It takes one vibration along the line for all those in the cell, and so is narrower than they would give wherever soft and stiff ones both take part. A cross-section is for direct capture by many phonons alone, into one final structure, and is the coefficient over √(3kT/m), with the density-of-states mass. It leaves out capture through excited or hydrogen-like states, other vibrations, Auger capture and light, so a real one can be far larger. The carrier is taken to be in its band, though many oxides trap holes by themselves. A host's atom between the sites, with an empty site beside it, has sometimes just swung aside by about 1 Å, with its bonds whole. A small v is a vacancy.", "notes_with_values_in_HSE06_unless_they_name_another_method": ["Some of these results are doubtful; see the notes after them."], "band_gap_eV": {"HSE06": 5.77, "DD-r²SCAN": 6.95, "HISS": 6.62, "r²SCAN": 4.99}, "level_above_valence_band_eV": {"HSE06": 1.09, "DD-r²SCAN": 1.47, "HISS": 1.45, "r²SCAN": 0.4}, "distance_between_the_minima_u½Å": {"HSE06": 4.45, "DD-r²SCAN": 4.52, "HISS": 4.73, "r²SCAN": 3.88}, "longest_move_of_an_atom_Å": {"HSE06": 0.48, "DD-r²SCAN": 0.49, "HISS": 0.51, "r²SCAN": 0.41}, "part_of_each_relaxation_energy_from_ions_beyond_the_cell_eV": 0.21, "states": [{"charge": 3, "net_spin_μB": 0, "structure_in_HSE06": "One Ge lies between the sites, with 5 N at 2.29 to 2.95 Å and 5 Si at 2.81 to 2.94 Å. A 3-fold site of N is empty, 2.03 Å from the Ge. Of the host's other atoms, these have drawn together: N–Si from 3.11 to 1.84 Å and Si–Si from 3.00 to 2.47 Å.", "relaxation_energy_eV": {"HSE06": 1.08, "DD-r²SCAN": 1.11, "HISS": 1.18, "r²SCAN": 0.95}, "phonon_energy_meV": {"HSE06": 19, "DD-r²SCAN": 19, "HISS": 18, "r²SCAN": 20}, "Huang_Rhys_factor": {"HSE06": 48.0, "DD-r²SCAN": 50.0, "HISS": 54.0, "r²SCAN": 39.0}}, {"charge": 2, "net_spin_μB": 1, "structure_in_HSE06": "One Ge lies between the sites, with 6 N at 2.50 to 3.02 Å and 4 Si at 2.50 to 2.89 Å. A 3-fold site of N is empty, 1.59 Å from the Ge. Of the host's other atoms, these have drawn together: N–Si from 3.11 to 1.86 Å and Si–Si from 3.00 to 2.47 Å.", "relaxation_energy_eV": {"HSE06": 1.26, "DD-r²SCAN": 1.42, "HISS": 1.49, "r²SCAN": 1.16}, "phonon_energy_meV": {"HSE06": 25, "DD-r²SCAN": 26, "HISS": 26, "r²SCAN": 26}, "Huang_Rhys_factor": {"HSE06": 44.0, "DD-r²SCAN": 48.0, "HISS": 51.0, "r²SCAN": 38.0}}], "electron_capture": {"reaction": "Ge_N(+3) + e⁻ → Ge_N(+2)", "centre": "attractive", "energy_released_eV": {"HSE06": 4.67, "DD-r²SCAN": 5.49, "HISS": 5.17, "r²SCAN": 4.59}, "barrier_rests_on_an_extended_curve_in": "HSE06, DD-r²SCAN, HISS and r²SCAN", "barrier_on_the_curves_eV": {"HSE06": "over 2.5", "DD-r²SCAN": "over 2.5", "HISS": "over 2.5", "r²SCAN": "over 2.5"}, "Marcus's_barrier_eV": {"HSE06": "over 2.5", "DD-r²SCAN": "over 2.5", "HISS": "over 2.5", "r²SCAN": "over 2.5"}, "emitted_light_eV": {"HSE06": 3.41, "DD-r²SCAN": 4.07, "HISS": 3.68, "r²SCAN": 3.43}, "its_width_at_0_K_eV": {"HSE06": 0.49, "DD-r²SCAN": 0.52, "HISS": 0.52, "r²SCAN": 0.5}, "absorbed_light_that_frees_the_carrier_eV": {"HSE06": 5.76, "DD-r²SCAN": 6.6, "HISS": 6.35}, "doubts_on_the_cross_section": "In HSE06 the capture releases over three times its relaxation energy, where one vibration gives far too little, and other routes usually take over. An attractive centre often captures much faster through its hydrogen-like states.", "direct_multiphonon_cross_section_at_300_K_cm²": {"HSE06": "under 1e-24", "DD-r²SCAN": "under 1e-24", "HISS": "under 1e-24", "r²SCAN": "under 1e-24"}, "in_HSE06": {"coupling_eV_per_u½Å": 0.0017, "coupling_taken_at": "Ge_N(+2)", "Sommerfeld_factor_at_300_K": 43.0}}, "hole_capture": {"reaction": "Ge_N(+2) + h⁺ → Ge_N(+3)", "centre": "repulsive", "energy_released_eV": {"HSE06": 1.09, "DD-r²SCAN": 1.47, "HISS": 1.45, "r²SCAN": 0.4}, "barrier_on_the_curves_eV": {"HSE06": 0.0, "DD-r²SCAN": 0.04, "HISS": 0.02}, "Marcus's_barrier_eV": {"HSE06": 0.0, "DD-r²SCAN": 0.01, "HISS": 0.0, "r²SCAN": 0.1}, "emitted_light_eV": {"DD-r²SCAN": 0.36, "HISS": 0.28}, "absorbed_light_that_frees_the_carrier_eV": {"HSE06": 2.36, "DD-r²SCAN": 2.88, "HISS": 2.94, "r²SCAN": 1.56}, "doubts_on_the_cross_section": "A point charge overstates the repulsion of so heavy or weakly screened a carrier.", "direct_multiphonon_cross_section_at_300_K_cm²": {"HSE06": 5.1e-22, "DD-r²SCAN": 2e-22, "HISS": 3.2e-22, "r²SCAN": 1.3e-23}, "its_range_among_the_hybrids_in_decades": 0.4, "in_HSE06": {"coupling_eV_per_u½Å": 0.0072, "coupling_taken_at": "Ge_N(+3)", "Sommerfeld_factor_at_300_K": 2.1e-07, "coefficient_at_300_K_cm³_per_s": 5.9e-15, "cross_section_cm²": {"150 K": 5.7e-24, "450 K": 3.9e-21}, "its_activation_energy_near_300_K_eV": 0.14}}, "agreement_between_methods": {"the_level_lies": {"in the gap's lower half": "HSE06, DD-r²SCAN, HISS and r²SCAN"}, "the_lower_barrier_on_the_curves_is": {"the hole's": "HSE06, DD-r²SCAN, HISS and r²SCAN"}, "the_electron's_capture_is": {"inverted": "HSE06, DD-r²SCAN, HISS and r²SCAN"}, "the_hole's_capture_is": {"inverted": "HSE06, DD-r²SCAN and HISS", "not inverted": "r²SCAN"}, "range_of_λ_among_the_hybrids_as_percent_of_its_mean": 13}, "atoms_in_HSE06": {"orbital_that_takes_the_carrier": "By Löwdin's projections at x = 0.5 and one k-point, which can make like atoms differ, it has 36% on Ge1 (mostly p), 14% on Si2 (mostly p), 14% on Si1 (mostly p), 5% on N5 (mostly p) and 5% on N4 (mostly p), and 3% on the half of the atoms that is furthest from the defect.", "bonds_and_near_distances_that_change_most_Å_from_+3_to_+2": ["N3–Ge1 2.318 → 2.868", "Ge1–Si2 2.90 → 2.51", "Ge1–Si1 2.90 → 2.51", "N1–Ge1 2.291 → 2.500", "N2–Ge1 2.292 → 2.497", "N3–Si3 1.793 → 1.754", "Si5–N2 1.826 → 1.792", "Si4–N1 1.825 → 1.791"], "columns": "atom | place at x = 0, in Å from the defect's middle | move to x = 1, in Å | moments at x = 0 and 1, in μB | Bader charges likewise", "nearest_atoms": ["Ge1 | 0.73 0.71 0.00 | -0.44 -0.19 0.00 | 0.00 0.29 | 1.06 0.51", "Si1 | -1.63 -0.26 1.38 | 0.06 0.03 0.11 | 0.00 0.15 | 2.45 2.42", "Si2 | -1.63 -0.26 -1.39 | 0.06 0.03 -0.11 | 0.00 0.15 | 2.45 2.42", "N1 | 1.69 -0.85 1.37 | 0.05 -0.09 0.04 | 0.00 0.03 | -2.30 -2.34", "N2 | 1.69 -0.85 -1.38 | 0.05 -0.09 -0.04 | 0.00 0.03 | -2.29 -2.33", "N3 | 3.02 1.08 0.00 | 0.09 0.00 0.00 | 0.00 0.00 | -2.32 -2.38", "N4 | -1.74 1.48 1.43 | -0.07 0.03 0.02 | 0.00 0.07 | -2.37 -2.35", "N5 | -1.74 1.48 -1.43 | -0.07 0.03 -0.03 | 0.00 0.07 | -2.37 -2.35", "Si3 | 2.88 2.87 0.00 | 0.00 -0.05 0.00 | 0.00 0.00 | 3.18 3.19", "Si4 | 0.84 -1.41 2.88 | 0.03 -0.01 0.02 | 0.00 0.01 | 3.18 3.19", "Si5 | 0.84 -1.41 -2.89 | 0.03 -0.01 -0.01 | 0.00 0.01 | 3.18 3.19"]}, "curves_in_HSE06": {"columns": "x | Q in u½Å | the cell's energy in eV above its own minimum, of Ge_N(+3) | of Ge_N(+2). Brackets mark a point that the curve leaves out, as one charge's electrons are changing their state there or before it, and a dash one that wasn't obtained.", "points": ["-1.20 | -5.33 | 2.691 | (5.198)", "-0.98 | -4.37 | 1.482 | (3.813)", "-0.74 | -3.30 | 0.692 | 2.787", "-0.42 | -1.85 | 0.175 | 1.874", "0.00 | 0.00 | 0.000 | 1.057", "0.25 | 1.11 | 0.050 | 0.654", "0.50 | 2.23 | 0.202 | 0.319", "0.75 | 3.34 | 0.471 | 0.087", "1.00 | 4.45 | 0.876 | 0.000", "1.32 | 5.89 | 1.631 | 0.169", "1.60 | 7.14 | 2.494 | 0.616", "1.90 | 8.44 | (3.542) | 1.405", "2.20 | 9.81 | – | 2.226"]}, "host_crystal": {"primitive_cell_Å": ["0.0000 0.0000 -2.9061", "3.8027 -6.5865 0.0000", "-7.6055 0.0000 0.0000"], "supercell_matrix": [[0, 2, 1], [0, 1, -1], [-4, -1, 0]], "nearest_image_Å": 13.2, "means_over_directions_in_r²SCAN": {"optical_permittivity": 4.02, "static_permittivity": 7.75, "mean_longitudinal_optical_phonon_meV": 130}, "masses_of_one_band_and_valley_in_HSE06": {"electron": {"density_of_states": 0.71, "harmonic_mean": 0.47}, "hole": {"density_of_states": 1.0, "harmonic_mean": 0.96}}}, "notes_on_the_results": {"notes_with_values_in_HSE06_unless_they_name_another_method": ["In Ge_N(+3), Ge has left its site.", "This Ge_N(+2) lies 0.29 eV above the lowest that was found at that charge, which lies on site 1 of N's 2 kinds (3 Si at a mean 1.73 Å in the crystal). The level between the two charges' lowest states, which needs a change of site, is at 0.81 eV from the valence band's edge.", "In Ge_N(+2), Ge has left its site.", "Ge_N(+2) is never the lowest charge (a negative U), by at least 0.26 eV: +3 and +1 are equal at 0.54 eV from the valence band's edge, though their lowest states and its own aren't all on one kind of site."]}, "run_times": ["HSE06 relaxation and search for lower electronic states in our DFT code, 4 runs (168 atoms): 19 to 25 s each on one H200.", "HSE06 in our DFT code: both charges' relaxations, the points of both curves, and the searches for lower electronic states (168 atoms): 133 s on one H200.", "HSE06 relaxation of the perfect supercell, and band edges in the primitive cell, in our DFT code (168 atoms): 27 s on one H200.", "HSE06 electron–phonon couplings with the band edges in our DFT code (168 atoms): 78 s on one H200.", "DD-r²SCAN in our DFT code: both charges' relaxations, the points of both curves, and the searches for lower electronic states (168 atoms): 170 s on one H100.", "DD-r²SCAN relaxation of the perfect supercell, and band edges in the primitive cell, in our DFT code (168 atoms): 17 s on one H200.", "HISS in our DFT code: both charges' relaxations, the points of both curves, and the searches for lower electronic states (168 atoms): 176 s on one H200.", "HISS relaxation of the perfect supercell, and band edges in the primitive cell, in our DFT code (168 atoms): 37 s on one H200.", "r²SCAN in our DFT code: both charges' relaxations, the points of both curves, and the searches for lower electronic states (168 atoms): 356 s on 32 vCPUs (AMD EPYC).", "r²SCAN relaxation of the perfect supercell, and band edges in the primitive cell, in our DFT code (168 atoms): 12 s on 32 vCPUs (AMD EPYC)."]}